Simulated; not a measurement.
{"formula": "Zn4SeS3", "space_group": "P-43m", "property": "a dopant's or impurity's charge states, levels and formation energy", "of": {"defect": "B on S's site"}, "series": ["Guests on S's site in Zn4SeS3 (P-43m)", "B on S's site in different crystals"], "results": {"r²SCAN": {"method": {"name": "r²SCAN supercell at one k-point, searched from several starting structures in PBEsol, corrected for its size, and set against HSE06's band edges, with the energies of the states that are stable or nearly so from a larger supercell of 96 atoms", "program": "VASP 6.6.1 for the supercells and the alignment of the band edges, and our DFT code for the host's permittivities, gap in HSE06 and competing phases, with our own scripts for the search, the relaxations and the size correction", "known_error": "As it's run here, against 16 measured levels of s and p elements on a site (12 in Si or Ge), this method was 0.09 eV off on average, or 7% of the gap (34% at worst), where guessing mid-gap is 31% off. That passed our mark. It gave no value for 2 more. The tests of the method as it's run here weren't blind: the calculation, and our rules for which values count, were refined after results on those cases had been seen, though nothing was fitted to them. Formation energies were checked only for 8 interstitial 3d metals in Si, and were 0.43 eV (16%) from measured ones on average, and mostly too low.", "formation_energies": "They are VASP's, all raised by 0.03 eV, which is our DFT code's difference from it on single points at a charge of −1, each with its own elements. That is because VASP's PAW files here are lighter."}, "values": {"host_band_gap_in_HSE06_eV": 3.03, "stable_charges": null, "transition_levels": [{"charges": "+5/+3", "above_valence_band_eV": 0.15, "below_conduction_band_eV": 2.88}, {"charges": "+3/+1", "above_valence_band_eV": null, "below_conduction_band_eV": null}, {"charges": "+1/0", "above_valence_band_eV": null, "below_conduction_band_eV": null}, {"charges": "0/-1", "above_valence_band_eV": 1.34, "below_conduction_band_eV": 1.7}, {"charges": "-1/-2", "above_valence_band_eV": 2.43, "below_conduction_band_eV": 0.61}], "formation_energy_with_fermi_level_at_valence_band_top_eV": {"+5": 1.21, "+4": 1.51, "+3": 1.51, "+2": 2.58, "+1": null, "0": 4.11, "-1": 5.45, "-2": 7.87, "-3": 11.23}, "formation_energy_with_fermi_level_in_mid_gap_eV": 3.93, "growth_for_these_energies": {"favours_the_defect": "most", "chemical_potentials_from_elements_at_0_K_eV": {"B": -0.04, "S": -1.97}, "in_equilibrium_with": ["the phases into which the crystal would decompose, in its place", "elemental Zn", "solid B₆S from our own calculations", "solid ZnS from the Materials Project"]}, "unpaired_electrons": {"+5": 0, "+3": 0, "+1": 0, "0": 1, "-1": null, "-2": 1}, "capture_of_a_carrier": {"charge_before": 0, "captures": "electron", "zero_phonon_line_eV": 1.7, "relaxation_energy_eV": 0.33, "mean_phonon_energy_meV": 27, "huang_rhys_factor": 12.3, "classical_barrier_to_nonradiative_capture_eV": 1.42, "emission_peak_if_radiative_eV": 1.37, "emission_width_at_300_K_eV": 0.32}}, "bader_charges": {"method": "Bader's partition of r²SCAN's density in our DFT code, on VASP's structures and spins, in units of e. They are usually much smaller than formal charges.", "by_the_cell's_charge": {"+5": {"guest": 1.51, "atom_that_it_replaces": -0.97, "nearest_neighbours": [{"element": "Se", "count": 1, "mean_charge": -0.74, "in_the_perfect_crystal": -0.84}, {"element": "S", "count": 2, "mean_charge": -1.07, "in_the_perfect_crystal": -0.97}]}, "+3": {"guest": 0.72, "atom_that_it_replaces": -0.97, "nearest_neighbours": [{"element": "Zn", "count": 1, "mean_charge": 0.72, "in_the_perfect_crystal": 0.93}, {"element": "Se", "count": 1, "mean_charge": -0.77, "in_the_perfect_crystal": -0.84}, {"element": "S", "count": 1, "mean_charge": -1.11, "in_the_perfect_crystal": -0.97}]}, "0": {"guest": -0.53, "atom_that_it_replaces": -0.97, "nearest_neighbours": [{"element": "Zn", "count": 4, "mean_charge": 0.79, "in_the_perfect_crystal": 0.93}]}, "−1": {"guest": -0.66, "atom_that_it_replaces": -0.97, "nearest_neighbours": [{"element": "Zn", "count": 4, "mean_charge": 0.74, "in_the_perfect_crystal": 0.93}]}, "−2": {"guest": -0.7, "atom_that_it_replaces": -0.97, "nearest_neighbours": [{"element": "Zn", "count": 4, "mean_charge": 0.65, "in_the_perfect_crystal": 0.93}]}}}, "second_code": {"method": "Our DFT code repeated the stable states in r²SCAN as single points on VASP's structures and spins, with its own PAW files and its own energies of the elements. It then searched each for a lower electronic state, with the spin free and the atoms held. The structures, the band edges, any change in a larger supercell and any hydrogen-like estimate are taken from the first calculation, so those aren't checked.", "levels_above_valence_band": {"(+5/+3)": {"VASP_eV": 0.15, "dft_eV": 0.17, "difference_as_percent_of_the_gap": 0.6}, "(0/−1)": {"VASP_eV": 1.34, "dft_eV": 1.33, "difference_as_percent_of_the_gap": -0.3}, "(−1/−2)": {"VASP_eV": 2.43, "dft_eV": 2.41, "difference_as_percent_of_the_gap": -0.5}}, "formation_energy_from_the_elements_in_mid_gap": {"VASP_eV": 5.83, "dft_eV": 5.86, "difference_as_percent": 0.5}, "search_by_charge": {"+5": "It found no state more than 0.05 eV lower.", "+3": "It found no state more than 0.05 eV lower.", "0": "It found no state more than 0.05 eV lower.", "−1": "It found no state more than 0.05 eV lower.", "−2": "It found no state more than 0.05 eV lower."}}, "g0w0": {"method": "Our DFT code ran G₀W₀ from r²SCAN, without spin–orbit coupling, on the host's own cell, with a k-mesh of 3×3×3, and on the defect's closed shells, with the supercell's 48 sites and one k-point. A closed shell's quasiparticle gives the level with the atoms held, and our own code corrects that for the cell's size, taking its charge as a point. VASP's energy of the relaxation that follows is added where an electron leaves, and subtracted where one arrives. A level that takes several electrons at once is the mean of its steps. These levels weren't converged in the cell's size or checked against measurements, and a d or f level can depend strongly on the functional from which G₀W₀ starts.", "host's_gap_eV": 3.4, "levels": {"(+5/+3)": {"r²SCAN's_level_as_percent_of_HSE06's_gap": 5, "G₀W₀'s_level_above_its_valence_band_eV": 0.22, "as_percent_of_its_gap": 6, "steps": [{"from_charge": 5, "to_charge": 4, "G₀W₀'s_level_with_the_atoms_held_eV": 1.26, "r²SCAN's_relaxation_energy_eV": 0.5, "change_in_a_larger_supercell_eV": -0.13}, {"from_charge": 3, "to_charge": 4, "G₀W₀'s_level_with_the_atoms_held_eV": -1.17, "r²SCAN's_relaxation_energy_eV": 0.77, "change_in_a_larger_supercell_eV": 0.2}]}}}}, "HSE06": {"method": {"name": "HSE06 supercell at one k-point, with the atoms relaxed from where r²SCAN left them after a search in PBEsol, and corrected for its size, with r²SCAN's changes of energy in a larger supercell of 96 atoms", "program": "Our DFT code, after the semilocal runs in VASP 6.6.1, with our own scripts for the search, the relaxations and the size correction", "known_error": "As it's run here, against 18 measured levels of s and p elements on a site (13 in Si or Ge), this method was 0.08 eV off on average, or 9% of the gap (36% at worst), and mostly too high, where guessing mid-gap is 32% off. That passed our mark. The tests of the method as it's run here weren't blind: the calculation, and our rules for which values count, were refined after results on those cases had been seen, though nothing was fitted to them."}, "values": {"host_band_gap_eV": 3.03, "stable_charges": null, "transition_levels": [{"charges": "+5/+3", "above_valence_band_eV": 0.21, "below_conduction_band_eV": 2.82}, {"charges": "+3/0", "above_valence_band_eV": null, "below_conduction_band_eV": null}, {"charges": "0/-1", "above_valence_band_eV": 1.35, "below_conduction_band_eV": 1.69}, {"charges": "-1/-2", "above_valence_band_eV": 2.5, "below_conduction_band_eV": 0.54}], "capture_of_a_carrier": {"charge_before": 0, "captures": "electron", "zero_phonon_line_eV": 1.69, "relaxation_energy_eV": 0.46, "mean_phonon_energy_meV": 29, "huang_rhys_factor": 15.9, "classical_barrier_to_nonradiative_capture_eV": 0.82, "emission_peak_if_radiative_eV": 1.23, "emission_width_at_300_K_eV": 0.38}}}, "DD-RSH-CAM": {"method": {"name": "DD-RSH-CAM supercell at one k-point, with the atoms relaxed from where r²SCAN left them after a search in PBEsol, and corrected for its size, with r²SCAN's changes of energy in a larger supercell of 96 atoms", "program": "Our DFT code, after the semilocal runs in VASP 6.6.1, with our own scripts for the search, the relaxations and the size correction", "known_error": "As it's run here, against 16 measured levels of s and p elements on a site (13 in Si or Ge), this method was 0.10 eV off on average, or 10% of the gap (42% at worst), and mostly too high, where guessing mid-gap is 31% off. That passed our mark. It gave no value for 2 more. The tests of the method as it's run here weren't blind: the calculation, and our rules for which values count, were refined after results on those cases had been seen, though nothing was fitted to them."}, "values": {"host_band_gap_eV": 3.71, "stable_charges": null, "transition_levels": [{"charges": "+5/+3", "above_valence_band_eV": 0.57, "below_conduction_band_eV": 3.14}, {"charges": "+3/0", "above_valence_band_eV": null, "below_conduction_band_eV": null}, {"charges": "0/-1", "above_valence_band_eV": 1.79, "below_conduction_band_eV": 1.91}, {"charges": "-1/-2", "above_valence_band_eV": 3.05, "below_conduction_band_eV": 0.66}]}}}, "formation_energy_from_the_elements_in_mid_gap": {"about": "The guest comes from its element at 0 K, and any atom that it replaces returns to its own, so no compound limits their chemical potentials. The Fermi level is in the middle of HSE06's gap, and each method has its own lowest charge there. The elements have r²SCAN's structures and magnetic orders in each method, but for weak moments and moves worth under 0.05 eV, and any change that r²SCAN found in a larger supercell is added in each. Unless it's noted otherwise, the r²SCAN and rev-vdW-DF2 values are VASP's, shifted by our DFT code's difference from it on single points in r²SCAN. The HSE06 value comes from the same code and supercells as its levels, with no dispersion forces. The rev-vdW-DF2 value comes from single points in VASP on r²SCAN's structures and spins, at each charge within 0.5 eV of the lowest in r²SCAN. HSE06's and rev-vdW-DF2's formation energies haven't been checked against measurements.", "r²SCAN": {"program": "VASP, shifted towards our DFT code", "charge": -1, "energy_eV": 5.86}, "HSE06": {"no_value": "It isn't settled in this method."}, "rev-vdW-DF2": {"program": "VASP, shifted towards our DFT code", "charge": -1, "energy_eV": 5.5}, "agreement": {"on_the_sign": "they agree", "spread_eV": 0.36, "spread_as_percent_of_the_mean_size": 6}}, "explaining_quantities": {"about": "These are for the first supercell, and the charges that came out stable, except those whose energy is only an estimate. Each functional relaxes from the last one's structure, and stops once it's predicted to gain under 8 meV more (16 in r²SCAN, after its first step), so distances may be a few hundredths of an Å off its own minimum, or still the last one's. One k-point can split bonds that should be equal, by as much as 6% for a soft centre in a narrow gap, and so a splitting of that size doesn't show a real distortion. A guest's move off its site may be false too. Orbitals are Kohn–Sham ones at the supercell's one k-point, which misses the band edges, and count from that functional's own valence-band top with no correction for the cell's charge, so they aren't transition levels. The nearest atoms needn't all be bonded.", "host_band_edges_on_r²SCAN's_structure_with_the_mean_potentials_aligned": {"r²SCAN": {"valence_band_top_eV": 0.0, "conduction_band_bottom_eV": 2.4}, "HSE06": {"valence_band_top_eV": -0.42, "conduction_band_bottom_eV": 2.62}}, "host_static_permittivity_in_r²SCAN_principal_values": [8.8, 8.8, 8.8], "r²SCAN": {"moments_and_shares": "within VASP's atomic spheres", "nearest_atoms_of_the_replaced_atom_Å": {"Zn": [2.34, 2.34, 2.34, 2.34]}, "by_charge": {"+5": {"is_settled": false, "nearest_atoms_Å": {"S": [1.82, 1.83], "Se": [1.99], "Zn": [2.79]}, "guest_off_its_site_Å": 2.84, "largest_move_of_a_host_atom_Å": 0.61, "the_cell's_moment_μB": 0, "highest_filled_orbital": {"eV": -0.53, "percent_on_the_guest": 0}, "lowest_empty_orbital": {"eV": 1.88, "percent_on_the_guest": 46}}, "+3": {"is_settled": false, "nearest_atoms_Å": {"S": [1.84], "Zn": [2.01, 2.89], "Se": [2.03]}, "guest_off_its_site_Å": 2.37, "largest_move_of_a_host_atom_Å": 0.86, "the_cell's_moment_μB": 0, "highest_filled_orbital": {"eV": -0.16, "percent_on_the_guest": 17}, "lowest_empty_orbital": {"eV": 2.3, "percent_on_the_guest": 44}}, "0": {"is_settled": false, "nearest_atoms_Å": {"Zn": [2.13, 2.15, 2.17, 2.19]}, "guest_off_its_site_Å": 0.06, "largest_move_of_a_host_atom_Å": 0.4, "the_cell's_moment_μB": 1, "moment_on_the_guest_μB": 0.28, "highest_filled_orbital": {"eV": 0.2, "percent_on_the_guest": 30}, "lowest_empty_orbital": {"eV": 1.0, "percent_on_the_guest": 34}}, "-1": {"is_settled": false, "no_atom_moved_in_this_functional": true, "nearest_atoms_Å": {"Zn": [2.09, 2.1, 2.1, 2.1]}, "guest_off_its_site_Å": 0.0, "largest_move_of_a_host_atom_Å": 0.34, "the_cell's_moment_μB": 2, "moment_on_the_guest_μB": 0.52, "highest_filled_orbital": {"eV": 0.67, "percent_on_the_guest": 30}, "lowest_empty_orbital": {"eV": 1.89, "percent_on_the_guest": 26}}, "-2": {"is_settled": false, "no_atom_moved_in_this_functional": true, "nearest_atoms_Å": {"Zn": [2.03, 2.03, 2.03, 2.03]}, "guest_off_its_site_Å": 0.0, "largest_move_of_a_host_atom_Å": 0.41, "the_cell's_moment_μB": 1, "moment_on_the_guest_μB": 0.26, "highest_filled_orbital": {"eV": 1.27, "percent_on_the_guest": 31}, "lowest_empty_orbital": {"eV": 2.48, "percent_on_the_guest": 25}}}}, "HSE06": {"moments_and_shares": "Hirshfeld's and Voronoi's, in our DFT code", "nearest_atoms_of_the_replaced_atom_Å": {"Zn": [2.34, 2.34, 2.35, 2.35]}, "by_charge": {"+5": {"is_settled": false, "nearest_atoms_Å": {"S": [1.82, 1.82], "Se": [1.98], "Zn": [2.79]}, "guest_off_its_site_Å": 2.84, "largest_move_of_a_host_atom_Å": 0.61, "the_cell's_moment_μB": 0, "highest_filled_orbital": {"eV": -0.55, "percent_on_the_guest": 0}, "lowest_empty_orbital": {"eV": 2.54, "percent_on_the_guest": 42}}, "+3": {"is_settled": false, "nearest_atoms_Å": {"S": [1.84], "Zn": [2.02, 2.89], "Se": [2.02]}, "guest_off_its_site_Å": 2.37, "largest_move_of_a_host_atom_Å": 0.87, "the_cell's_moment_μB": 0, "highest_filled_orbital": {"eV": -0.13, "percent_on_the_guest": 21}, "lowest_empty_orbital": {"eV": 2.97, "percent_on_the_guest": 43}}, "0": {"is_settled": false, "nearest_atoms_Å": {"Zn": [2.16, 2.17, 2.23, 2.23]}, "guest_off_its_site_Å": 0.09, "largest_move_of_a_host_atom_Å": 0.42, "the_cell's_moment_μB": 1, "moment_on_the_guest_μB": 0.43, "highest_filled_orbital": {"eV": 0.29, "percent_on_the_guest": 37}, "lowest_empty_orbital": {"eV": 1.73, "percent_on_the_guest": 44}}, "-1": {"is_settled": false, "nearest_atoms_Å": {"Zn": [2.11, 2.11, 2.11, 2.11]}, "guest_off_its_site_Å": 0.0, "largest_move_of_a_host_atom_Å": 0.34, "the_cell's_moment_μB": 2, "moment_on_the_guest_μB": 0.79, "highest_filled_orbital": {"eV": 0.75, "percent_on_the_guest": 38}, "lowest_empty_orbital": {"eV": 2.6, "percent_on_the_guest": 34}}, "-2": {"is_settled": false, "nearest_atoms_Å": {"Zn": [2.03, 2.03, 2.03, 2.03]}, "guest_off_its_site_Å": 0.0, "largest_move_of_a_host_atom_Å": 0.4, "the_cell's_moment_μB": 1, "moment_on_the_guest_μB": 0.38, "highest_filled_orbital": {"eV": 1.41, "percent_on_the_guest": 40}, "lowest_empty_orbital": {"eV": 3.15, "percent_on_the_guest": 34}}}}, "DD-RSH-CAM": {"moments_and_shares": "Hirshfeld's and Voronoi's, in our DFT code", "nearest_atoms_of_the_replaced_atom_Å": {"Zn": [2.35, 2.35, 2.35, 2.35]}, "by_charge": {"+5": {"is_settled": false, "nearest_atoms_Å": {"S": [1.81, 1.81], "Se": [1.98], "Zn": [2.79]}, "guest_off_its_site_Å": 2.85, "largest_move_of_a_host_atom_Å": 0.58, "the_cell's_moment_μB": 0, "highest_filled_orbital": {"eV": -0.54, "percent_on_the_guest": 0}, "lowest_empty_orbital": {"eV": 3.12, "percent_on_the_guest": 41}}, "+3": {"is_settled": false, "nearest_atoms_Å": {"S": [1.83], "Se": [2.01], "Zn": [2.06, 2.9]}, "guest_off_its_site_Å": 2.37, "largest_move_of_a_host_atom_Å": 0.82, "the_cell's_moment_μB": 0, "highest_filled_orbital": {"eV": -0.05, "percent_on_the_guest": 24}, "lowest_empty_orbital": {"eV": 3.54, "percent_on_the_guest": 42}}, "0": {"is_settled": false, "nearest_atoms_Å": {"Zn": [2.18, 2.19, 2.26, 2.26]}, "guest_off_its_site_Å": 0.09, "largest_move_of_a_host_atom_Å": 0.43, "the_cell's_moment_μB": 1, "moment_on_the_guest_μB": 0.46, "highest_filled_orbital": {"eV": 0.44, "percent_on_the_guest": 41}, "lowest_empty_orbital": {"eV": 2.46, "percent_on_the_guest": 47}}, "-1": {"is_settled": false, "nearest_atoms_Å": {"Zn": [2.11, 2.12, 2.12, 2.12]}, "guest_off_its_site_Å": 0.0, "largest_move_of_a_host_atom_Å": 0.34, "the_cell's_moment_μB": 2, "moment_on_the_guest_μB": 0.83, "highest_filled_orbital": {"eV": 0.91, "percent_on_the_guest": 41}, "lowest_empty_orbital": {"eV": 3.37, "percent_on_the_guest": 36}}, "-2": {"is_settled": false, "nearest_atoms_Å": {"Zn": [2.04, 2.04, 2.04, 2.04]}, "guest_off_its_site_Å": 0.0, "largest_move_of_a_host_atom_Å": 0.4, "the_cell's_moment_μB": 1, "moment_on_the_guest_μB": 0.4, "highest_filled_orbital": {"eV": 1.61, "percent_on_the_guest": 43}, "lowest_empty_orbital": {"eV": 3.93, "percent_on_the_guest": 35}}}}}, "structure": {"host": {"relaxed_in": "r²SCAN", "relaxed_by": "our DFT code", "cell": {"a": 5.459}, "sites": [["Zn", "4e", 0.2564, 0.2564, 0.2564], ["Se", "1a", 0, 0, 0], ["S", "3c", 0, 0.5, 0.5]], "starting_structure": "an ordered model of a disordered alloy, made by putting other elements into a structure from the Materials Project or the Crystallography Open Database and relaxing it with the learned potential PET-OMat"}, "defect_in_r²SCAN": {"supercell_vectors_Å": [[-5.459, -5.459, 5.459], [-5.459, 5.459, 5.459], [-5.459, 0.0, -10.918]], "the_16_nearest_atoms_from_the_guest_by_charge_Å": {"+5, not settled": [["S", -0.83, -0.85, 1.38], ["S", -0.84, 1.38, -0.86], ["Se", 1.55, -0.89, -0.89], ["Zn", -2.75, 0.34, 0.33], ["Zn", 0.35, -2.81, 0.28], ["Zn", 0.32, 0.22, -2.84], ["Zn", -0.02, 3.36, 0.09], ["Zn", 0.03, 0.08, 3.36], ["Zn", 3.63, 0.02, 0.1], ["Se", -3.79, -1.13, -1.14], ["S", -1.07, -3.86, -1.1], ["S", -1.09, -1.15, -3.87], ["Zn", -2.38, -2.52, -2.51], ["Zn", 2.77, 2.55, -2.17], ["Zn", -2.24, 2.72, 2.76], ["S", 1.73, -3.88, 1.67]], "+3, not settled": [["S", 1.42, 1.16, 0.1], ["Zn", -0.07, -0.8, 1.84], ["Se", -1.11, 0.47, -1.64], ["Zn", -0.05, 2.7, -1.02], ["Zn", 2.84, -0.53, -1.0], ["S", 1.47, -1.86, -2.35], ["Se", -1.35, 0.83, 3.12], ["Zn", -3.33, -0.25, -1.09], ["Zn", 0.34, -3.39, -1.15], ["Zn", -0.01, -0.63, -3.65], ["Zn", -2.7, 2.23, 1.72], ["S", 1.31, -1.86, 3.27], ["S", -1.45, 3.71, 0.44], ["Zn", 2.63, 2.4, 1.9], ["S", -4.27, 1.02, 0.49], ["S", 4.03, -1.81, 0.47]], "0, not settled": [["Zn", 1.43, -1.05, -1.19], ["Zn", 1.44, 1.06, 1.18], ["Zn", -1.58, 1.01, -1.1], ["Zn", -1.56, -1.0, 1.15], ["Se", -0.07, -2.54, 2.55], ["Se", -0.13, 2.55, -2.54], ["Se", -0.05, -2.6, -2.57], ["Se", 0.03, 2.6, 2.62], ["S", 2.72, 2.69, -0.02], ["S", 2.72, -2.69, -0.03], ["S", -2.82, 2.69, 0.05], ["S", 2.76, -0.04, 2.75], ["S", -2.84, -2.69, 0.05], ["S", 2.78, 0.02, -2.75], ["S", -2.87, -0.05, -2.72], ["S", -2.87, 0.02, 2.78]], "-1, not settled": [["Zn", 1.43, -1.08, -1.09], ["Zn", -1.42, -1.08, 1.1], ["Zn", -1.41, 1.11, -1.08], ["Zn", 1.41, 1.11, 1.09], ["Se", 0.03, -2.62, -2.61], ["Se", -0.03, -2.62, 2.62], ["Se", -0.07, 2.65, -2.62], ["Se", 0.07, 2.65, 2.63], ["S", -2.76, 0.0, -2.72], ["S", 2.76, 0.0, 2.72], ["S", -2.76, 2.73, 0.03], ["S", 2.76, 2.73, -0.03], ["S", -2.77, 0.01, 2.73], ["S", -2.77, -2.73, 0.03], ["S", 2.77, 0.01, -2.73], ["S", 2.78, -2.73, -0.02]], "-2, not settled": [["Zn", 1.3, -0.95, -1.23], ["Zn", -1.27, 0.98, -1.25], ["Zn", -1.28, -0.95, 1.26], ["Zn", 1.29, 0.96, 1.24], ["Se", 0.05, -2.67, -2.69], ["Se", 0.06, 2.68, 2.69], ["Se", -0.04, -2.68, 2.7], ["S", -2.69, 2.68, -0.04], ["S", 2.7, 2.67, 0.04], ["Se", -0.04, 2.68, -2.69], ["S", -2.7, -2.69, 0.04], ["S", 2.71, -2.69, -0.03], ["S", -2.77, -0.03, -2.79], ["S", -2.79, 0.02, 2.79], ["S", 2.78, -0.03, 2.79], ["S", 2.79, 0.01, -2.79]]}}}, "notes": {"on all the methods": ["Charges from +5 to −3 were calculated, in a supercell of 48 atoms whose images lie 9.5 Å apart. There, at one mean-value k-point, away from Γ, VASP relaxed 145 defect structures with PBEsol, and then, with r²SCAN, the best at each charge that the defect held. A relaxation stops, often at its first step in the second functional, once it is predicted to gain under 4 meV more in the first or 8 meV in the second (16 after its first step), and that gain is counted. One that runs out of steps may have up to 50 meV left. The size correction (after Kumagai and Oba) uses a static permittivity of 8.8. Of the structures in PBEsol, 92 began from random distortions, at charges of +5, +4, +3, +2, +1, 0, −1, −2 and −3, and one of these came to no usable end. Where PBEsol left other forms near the best there, the lowest few were relaxed in r²SCAN too. Last, 16 in PBEsol began from the best structure of a nearby charge. That stage found no clearly lower state that is counted. Since the first supercell's size can decide between close structures, four more of them, at charges of +5 and +3, were relaxed in r²SCAN in a larger one too. No clearly lower state came of that.", "At a charge of +3 and +5 it has moved so far that it is really an interstitial beside a vacancy.", "Only the nearest neighbours are listed, so longer bonds may be left out.", "Every value leaves out spin–orbit coupling, which in r²SCAN narrows the host's gap by 0.05 eV (2%).", "The host was relaxed with its symmetry kept. On a coarser k-mesh that both codes took, VASP's gap with the supercell's PAW files differs from our DFT code's in HSE06 by −0.020 eV (−0.7%), and in DD-RSH-CAM by −0.018 eV (−0.5%).", "DD-RSH-CAM's share of exact exchange comes from the electronic permittivity in r²SCAN, and wasn't made self-consistent. Fitted to the screening in the random-phase approximation on r²SCAN's bands, its inverse range is 1.28 Å⁻¹.", "The search can still miss a lower structure. In 91 settled defects of a random sample, twelve further random starting structures at each charge that they held lowered the least energy at some Fermi level by over 0.1 eV in 11, in r²SCAN's first supercell. The median of those falls was 0.4 eV (17% of the gap), and the largest 1.9 eV. Counting unstable charges too, 27 of 424 states fell by over 0.1 eV. This record's values include no such further random structures.", "To scale any error here, 0.1 eV is 3.3% of this crystal's gap in HSE06. The tests and other runs of ours that the methods' notes cite mostly used earlier builds of the programs."], "on r²SCAN": ["Aligned by the mean electrostatic potential, HSE06's valence-band top lies 0.42 eV below r²SCAN's, and its conduction-band bottom 0.21 eV above r²SCAN's, whose gap is 2.40 eV with the supercell's settings. Unless it is said below, a deep level stays put while those edges move, so its depth changes by that edge's shift.", "With r²SCAN, VASP also relaxed the states that are stable or nearly so in a larger supercell, of 96 atoms whose images lie 13.4 Å apart, and corrected them likewise. That changed their energies by +0.22 eV at +5, +0.09 eV at +4, +0.28 eV at +3, +0.26 eV at +2, +0.07 eV at +1, +0.02 eV at 0, −0.01 eV at −1, +0.01 eV at −2, +0.03 eV at −2 with the hole trapped and +0.03 eV at −3. The results include those changes, while the structures and the relaxation that follows a capture are the first cell's. Any other charge takes the change of the nearest one that was repeated without a trapped carrier. Counting from the valence-band top, the first cell alone gave (+5/+3) at 0.12 eV; (+3/0) at 0.95 eV; (0/−1) at 1.37 eV; (−1/−2) at 2.41 eV. Not all of that is settled.", "The level (+5/+3) takes more than one electron at once (negative U), and there the charge +4 lies 0.15 eV higher.", "At a charge of −2, with one unpaired electron and 40% of the atoms' spin on one B, it has 4 Zn at 2.03 Å, where S had 4 Zn at 2.34 Å. At a charge of −1, with two unpaired electrons and 42% of the atoms' spin on one B, it has 4 Zn at 2.10 Å, where S had 4 Zn at 2.34 Å. At a charge of 0, with one unpaired electron and 44% of the atoms' spin on one B, it has 4 Zn at 2.13 to 2.19 Å, where S had 4 Zn at 2.34 Å. At a charge of +3, it has 1 S at 1.84 Å, 1 Zn at 2.01 Å and 1 Se at 2.03 Å, where S had 4 Zn at 2.34 Å (of which 3 Zn are now 3.52 to 4.53 Å away), and lies 2.4 Å off the site, and one Se atom has moved 0.9 Å towards the defect's site. At a charge of +5, it has 2 S at 1.83 Å and 1 Se at 1.99 Å, where S had 4 Zn at 2.34 Å (of which 4 Zn are now 3.36 to 5.78 Å away), and lies 2.8 Å off the site.", "At a charge of +1 it or the atoms near it can rearrange, but the best such structure that was found misses being stable by 0.20 eV where it comes nearest: it has 1 S at 1.90 Å and 2 Zn at 2.05 Å, where S had 4 Zn at 2.34 Å (of which 2 Zn are now 2.66 to 4.08 Å away), and lies 1.2 Å off the site, and one S atom has moved 1.0 Å towards the defect's site.", "These energies put the crystal 8 meV per atom above its competing phases of other formulas, which is within the functional's error, so it is taken as level with them, which narrows the chemical potentials' range or fixes them.", "At a charge of 0 the defect can capture an electron from the conduction-band bottom, which frees 1.70 eV. The atoms then move, by 3.2 amu^½ Å in mass-weighted distance, and give 0.33 eV to phonons, so the emission peaks at 1.37 eV. Of that relaxation, 0.11 eV is the correction for the cell's size, mostly for the ions' polarisation beyond it. The motion and its forces are only those within the cell. By the forces that set off that motion, the phonons' mean energy is 27 meV, and so the Huang–Rhys factor is 12. That makes the band 0.22 eV wide at half its height in the cold, and 0.32 eV at 300 K. The two states' parabolas cross 1.4 eV up, which is the classical barrier to capture without light. Any error in HSE06's gap passes into these energies. Stiff modes rule the phonons' mean energy, so the Huang–Rhys factor is a lower bound. In our tests of an earlier version of this method in GaN, emission peaks were 0.15 to 0.9 eV too low, or 4 to 26% of its gap.", "At a charge of +5 at least one starting structure didn't settle, or moved atoms too far out for this cell, and is left out. The spin isn't settled, since in the first supercell, with no unpaired electrons the charge of −1 lies only about 0.13 eV higher than with two. That near the valence-band top, and at so high a charge, (+5/+3) may not lie in the gap at all, given the error of the correction for the cell's size. At a charge of +5 the correction for the cell's size is 3.3 eV. It takes the charge as a point, and hasn't been tested here at so high a charge, so what rests on that state is less sure than usual.", "The closed shell at a charge of +1 came out unstable beside a stable open one, from whose structure it may not have been started. So a lower form or spin of it may have been missed, and its energy and levels aren't settled.", "These numbers aren't settled, and are only for information. The charges that came out stable are +5, +3, 0, −1 and −2. With the Fermi level at the valence-band top, the formation energy came out at 3.44 eV at a charge of +1. Counted from the valence-band top, the runs put the level (+3/0) at 0.87 eV.", "The size correction reaches 3.3 eV in the first supercell, so the energy at a charge of +5, +4 and −3 is less sure. The level (+5/+3) lies inside r²SCAN's own valence band, and would leave the gap if it moved with that edge to HSE06's. HSE06 often makes so wide a gap too narrow, by a few tenths of an eV or, in the widest, by over 2 eV, so levels may lie further from one edge or both than is given, and one just inside the true gap may be missed. The edges' error also passes into the formation energies of charged states, and of those with a shallow or localised carrier.", "The chemical potentials rest on energies at 0 K in r²SCAN, by our DFT code, of the elements, the host and any competing phases, each relaxed within its symmetry and searched for lower magnetic states in small cells. Those phases were picked from lists of known and predicted crystals by earlier calculations and learned potentials' estimates, so one may have been missed. Unmeasured cells that seem to be only the host with a little of the guest weren't counted.", "The potentials depend on a compound of which our lists have no measured structure. If it isn't really so stable, the defect would usually cost less."], "on HSE06": ["Our DFT code then relaxed the perfect cell and 13 of the defect's structures in HSE06, on the same lattice. The perfect cell's atoms moved by up to 0.01 Å, which gained 0.00 eV, and the defect's structures were given the same moves beforehand. The valence-band top and the gap of 3.03 eV are HSE06's by our DFT code for the crystal's own cell, whose atoms were relaxed likewise, but on a k-mesh and with its symmetry kept. That hardly changed the gap.", "The study in r²SCAN has these doubts. The closed shell at a charge of +1 came out unstable beside a stable open one, from whose structure it may not have been started. So a lower form or spin of it may have been missed, and its energy and levels aren't settled. The hybrid started only from its structures, so a level beside a charge of +1 isn't settled here either.", "At each structure's end our DFT code searched for a lower electronic state, with the net spin free. The atoms were held in that search, so it can miss a state that is lower only once they have moved. For the states that count it found none more than 0.03 eV lower.", "With r²SCAN, VASP also relaxed the states that are stable or nearly so in a larger supercell, of 96 atoms whose images lie 13.4 Å apart, and corrected them likewise. That changed their energies by +0.22 eV at +5, +0.09 eV at +4, +0.28 eV at +3, +0.26 eV at +2, +0.07 eV at +1, +0.02 eV at 0, −0.01 eV at −1, +0.01 eV at −2 and +0.03 eV at −3. HSE06 wasn't run in that cell, and its energies at those charges are given the same changes. Any other charge takes the change of the nearest one that was repeated without a trapped carrier. Where its own hole is spread and not trapped, that state takes the change of the one without it.", "As the Fermi level rises through the gap, the defect's charge seems to go from +5 to +3, then 0, then −1, then −2. (+5/+3) lies 0.21 eV above the valence-band top and 2.82 eV below the conduction-band bottom. It takes more than one electron at once (negative U), and there the charge +4 lies 0.17 eV higher. (+3/0) isn't settled, and came out 1.01 eV above the valence-band top and 2.02 eV below the conduction-band bottom. It takes more than one electron at once (negative U), and there the charge +2 lies 0.11 eV higher and +1 lies 0.11 eV higher. (0/−1) lies 1.35 eV above the valence-band top and 1.69 eV below the conduction-band bottom. (−1/−2) lies 2.50 eV above the valence-band top and 0.54 eV below the conduction-band bottom.", "Counting from the valence-band top, the study from r²SCAN's energies, in the same gap, has (+5/+3) at 0.15 eV; (+3/0) at 0.87 eV; (0/−1) at 1.34 eV; (−1/−2) at 2.43 eV. Not all of that study's levels are settled.", "At a charge of −2, with one unpaired electron and 37% of the atoms' spin on one B, it has 4 Zn at 2.03 Å, where S had 4 Zn at 2.35 Å. At a charge of −1, with two unpaired electrons and 39% of the atoms' spin on one B, it has 4 Zn at 2.11 Å, where S had 4 Zn at 2.35 Å. At a charge of 0, with one unpaired electron and 43% of the atoms' spin on one B, it has 4 Zn at 2.16 to 2.23 Å, where S had 4 Zn at 2.35 Å. At a charge of +3, it has 1 S at 1.84 Å, 1 Zn at 2.02 Å and 1 Se at 2.02 Å, where S had 4 Zn at 2.35 Å (of which 3 Zn are now 3.51 to 4.52 Å away), and lies 2.4 Å off the site, and one Se atom has moved 0.9 Å towards the defect's site. At a charge of +5, it has 2 S at 1.82 Å and 1 Se at 1.98 Å, where S had 4 Zn at 2.35 Å (of which 4 Zn are now 3.35 to 5.74 Å away), and lies 2.8 Å off the site.", "At a charge of +1 it can rearrange, but the best such structure that was found misses being stable by 0.11 eV where it comes nearest: it has 1 S at 1.89 Å and 2 Zn at 2.07 Å, where S had 4 Zn at 2.35 Å (of which 2 Zn are now 2.70 to 4.06 Å away), and lies 1.2 Å off the site, and one S atom has moved 1.0 Å towards the defect's site.", "The defect's own relaxation in HSE06 gained 0.02 eV at +5, 0.02 eV at +4, 0.02 eV at +3, 0.01 eV at +2, 0.02 eV at +1, 0.04 eV at 0, 0.01 eV at −1, 0.00 eV at −2 and 0.01 eV at −3.", "At a charge of 0 the defect can capture an electron from the conduction-band bottom, which frees 1.69 eV. The atoms then move, by 3.7 amu^½ Å in mass-weighted distance, and give 0.46 eV to phonons, so the emission peaks at 1.23 eV. Of that relaxation, 0.12 eV is the correction for the cell's size, mostly for the ions' polarisation beyond it. The motion and its forces are only those within the cell. By the forces that set off that motion, the phonons' mean energy is 29 meV, and so the Huang–Rhys factor is 16. That makes the band 0.27 eV wide at half its height in the cold, and 0.38 eV at 300 K. The two states' parabolas cross 0.82 eV up, which is the classical barrier to capture without light. Any error in HSE06's gap passes into these energies. Stiff modes rule the phonons' mean energy, so the Huang–Rhys factor is a lower bound. This hybrid's light, as it's calculated here, wasn't checked against measurement.", "At a charge of +5 at least one starting structure didn't settle, or moved atoms too far out for this cell, and is left out. That near the valence-band top, and at so high a charge, (+5/+3) may not lie in the gap at all, given the error of the correction for the cell's size. At a charge of +5 the correction for the cell's size is 4.4 eV. It takes the charge as a point, and hasn't been tested here at so high a charge, so what rests on that state is less sure than usual.", "HSE06 often makes so wide a gap too narrow, by a few tenths of an eV or, in the widest, by over 2 eV, so levels may lie further from one edge or both than is given, and one just inside the true gap may be missed."], "on DD-RSH-CAM": ["Our DFT code then relaxed the perfect cell and 13 of the defect's structures in DD-RSH-CAM, on the same lattice. The perfect cell's atoms moved by up to 0.01 Å, which gained 0.00 eV, and the defect's structures were given the same moves beforehand. The valence-band top and the gap of 3.71 eV are DD-RSH-CAM's by our DFT code for the crystal's own cell, whose atoms were relaxed likewise, but on a k-mesh and with its symmetry kept. That widened the gap by 0.01 eV. DD-RSH-CAM's share of exact exchange falls from 100% at short range to 18% at long range, which is the inverse of the crystal's electronic permittivity, and is half way between at 0.4 Å.", "The study in r²SCAN has these doubts. The closed shell at a charge of +1 came out unstable beside a stable open one, from whose structure it may not have been started. So a lower form or spin of it may have been missed, and its energy and levels aren't settled. The hybrid started only from its structures, so a level beside a charge of +1 isn't settled here either.", "At each structure's end our DFT code searched for a lower electronic state, with the net spin free. The atoms were held in that search, so it can miss a state that is lower only once they have moved. For the states that count it found none more than 0.03 eV lower.", "With r²SCAN, VASP also relaxed the states that are stable or nearly so in a larger supercell, of 96 atoms whose images lie 13.4 Å apart, and corrected them likewise. That changed their energies by +0.22 eV at +5, +0.09 eV at +4, +0.28 eV at +3, +0.26 eV at +2, +0.07 eV at +1, +0.02 eV at 0, −0.01 eV at −1, +0.01 eV at −2 and +0.03 eV at −3. DD-RSH-CAM wasn't run in that cell, and its energies at those charges are given the same changes. Any other charge takes the change of the nearest one that was repeated without a trapped carrier. Where its own hole is spread and not trapped, that state takes the change of the one without it.", "As the Fermi level rises through the gap, the defect's charge seems to go from +5 to +3, then 0, then −1, then −2. (+5/+3) lies 0.57 eV above the valence-band top and 3.14 eV below the conduction-band bottom. It takes more than one electron at once (negative U), and there the charge +4 lies 0.14 eV higher. (+3/0) isn't settled, and came out 1.37 eV above the valence-band top and 2.34 eV below the conduction-band bottom.", "Counting from the valence-band top, the study from r²SCAN's energies, in HSE06's gap of 3.0 eV, has (+5/+3) at 0.15 eV; (+3/0) at 0.87 eV; (0/−1) at 1.34 eV; (−1/−2) at 2.43 eV. That puts (+5/+3) 2.88 eV, (+3/0) 2.17 eV, (0/−1) 1.70 eV and (−1/−2) 0.61 eV below HSE06's conduction-band bottom. Not all of that study's levels are settled.", "At a charge of −2, with one unpaired electron and 39% of the atoms' spin on one B, it has 4 Zn at 2.04 Å, where S had 4 Zn at 2.35 Å. At a charge of −1, with two unpaired electrons and 41% of the atoms' spin on one B, it has 4 Zn at 2.12 Å, where S had 4 Zn at 2.35 Å. At a charge of 0, with one unpaired electron and 46% of the atoms' spin on one B, it has 4 Zn at 2.18 to 2.26 Å, where S had 4 Zn at 2.35 Å. At a charge of +3, it has 1 S at 1.83 Å, 1 Se at 2.01 Å and 1 Zn at 2.06 Å, where S had 4 Zn at 2.35 Å (of which 3 Zn are now 3.49 to 4.53 Å away), and lies 2.4 Å off the site, and one Se atom has moved 0.8 Å towards the defect's site. At a charge of +5, it has 2 S at 1.81 Å and 1 Se at 1.98 Å, where S had 4 Zn at 2.35 Å (of which 4 Zn are now 3.35 to 5.72 Å away), and lies 2.9 Å off the site.", "At a charge of +1 it can rearrange, but the best such structure that was found misses being stable by 0.26 eV where it comes nearest: it has 1 S at 1.89 Å and 2 Zn at 2.09 Å, where S had 4 Zn at 2.35 Å (of which 2 Zn are now 2.70 to 4.01 Å away), and lies 1.2 Å off the site, and one S atom has moved 1.0 Å towards the defect's site.", "The defect's own relaxation in DD-RSH-CAM gained 0.04 eV at +5, 0.05 eV at +4, 0.05 eV at +3, 0.05 eV at +2, 0.04 eV at +1, 0.08 eV at 0, 0.02 eV at −1, 0.01 eV at −2 and 0.02 eV at −3.", "Of that relaxation, 0.12 eV is the correction for the cell's size, mostly for the ions' polarisation beyond it. The motion and its forces are only those within the cell. By the forces that set off that motion, the phonons' mean energy is 28 meV, and so the Huang–Rhys factor is 19. That makes the band 0.29 eV wide at half its height in the cold, and 0.41 eV at 300 K. The two states' parabolas cross 0.89 eV up, which is the classical barrier to capture without light. Any error in DD-RSH-CAM's gap passes into these energies. Stiff modes rule the phonons' mean energy, so the Huang–Rhys factor is a lower bound. This hybrid's light, as it's calculated here, wasn't checked against measurement.", "At a charge of +5 at least one starting structure didn't settle, or moved atoms too far out for this cell, and is left out. At a charge of +5 the correction for the cell's size is 4.6 eV. It takes the charge as a point, and hasn't been tested here at so high a charge, so what rests on that state is less sure than usual."]}, "run_times": ["HSE06 single point, with a search for lower states, in our DFT code, 2 runs (48 atoms): 343 to 427 s each on 8 vCPUs (Intel Xeon).", "HSE06 relaxation, with a search for lower states, in our DFT code, 14 runs (48 atoms): 81 to 570 s each on 8 vCPUs (AMD EPYC, Intel Xeon).", "HSE06 band edges of the host in our DFT code (8 atoms): 5 s on 16 vCPUs (AMD EPYC).", "HSE06 relaxation of the host's own cell in our DFT code (8 atoms): 12 s on 8 vCPUs (AMD EPYC).", "HSE06 band edges of the host in our DFT code (8 atoms): 9 s on 8 vCPUs (AMD EPYC).", "DD-RSH-CAM single point, with a search for lower states, in our DFT code, 2 runs (48 atoms): 151 to 155 s each on 8 vCPUs (AMD EPYC).", "DD-RSH-CAM relaxation, with a search for lower states, in our DFT code, 14 runs (48 atoms): 99 to 820 s each on 8 vCPUs (AMD EPYC, Intel Xeon).", "DD-RSH-CAM band edges of the host in our DFT code (8 atoms): 8 s on 16 vCPUs (AMD EPYC).", "DD-RSH-CAM relaxation of the host's own cell in our DFT code (8 atoms): 11 s on 8 vCPUs (AMD EPYC).", "DD-RSH-CAM band edges of the host in our DFT code (8 atoms): 12 s on 8 vCPUs (AMD EPYC).", "HSE06 single point of a reference in our DFT code, 2 runs (12 to 32 atoms): 18 to 44 s each on 8 vCPUs (AMD EPYC).", "r²SCAN single point, with a search for lower states, in our DFT code, 6 runs (48 atoms): 48 to 149 s each on 8 vCPUs (AMD EPYC, Intel Xeon).", "r²SCAN single point of a reference in our DFT code, 2 runs (12 to 32 atoms): 4 to 7 s each on 8 vCPUs (AMD EPYC).", "G₀W₀ of the host in our DFT code (8 atoms): 8 s on 16 vCPUs (AMD EPYC).", "G₀W₀ of a doped supercell in our DFT code, 3 runs (48 atoms): 41 to 61 s each on 16 vCPUs (AMD EPYC, Intel Xeon)."]}